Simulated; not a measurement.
{"material": "amorphous Al₀.₇Ta₀.₃O₁.₈ on Si₃Ge", "family": "amorphous insulators on silicon, germanium and other cubic channels", "design": {"channel": "Si3Ge", "host": "Al", "guest": "Ta", "share": 0.3, "nitrogen": 0}, "what": "one periodic stack of amorphous Al₀.₇Ta₀.₃O₁.₈ and Si₃Ge(001), with two interfaces", "formula": "Al32Ta14Ge24O99Si64", "method": "A stack is periodic, with two abrupt interfaces on Si₃Ge(001), and has no native oxide, interlayer, hydrogen or fixed charge. The insulator has just enough extra anions to take the electrons of the faces' cut bonds. The channel is an unstrained, ordered cell of eight atoms, and not a random alloy. The insulator was melted and quenched between the faces by the learned potential PET-MAD, with every mass set to 25 u, under restraints that keep the channel whole, its back bonds free of anions, the anions apart and the film unpolarised. Then r²SCAN relaxed it for up to about eight steps at one k-point, with the channel's inner planes held, and lined up the two sides by the potentials at their atoms. The insulator's edges are medians over 6 cells of the glass alone, which PET-MAD quenched and r²SCAN relaxed. They are from PBE0 with 1/ε∞ of exact exchange, in one snapshot of PET-MAD's zero-point and 300 K vibrations. The channel's edges are HSE06's at r²SCAN's lattice, with the valence edge raised as spin–orbit coupling raises r²SCAN's. The code is our DFT code, but for the channel's lattice and spin–orbit shift and the glass's ε∞, which are VASP's.", "check_against_measurements": {"summary": "This method failed its check, against internal photoemission from one group on 12 channels and photoemission from seven groups on silicon. Between channels, a change in the insulator's conduction edge over the channel's valence edge was 0.68 eV off (root mean square), where 0.5 was allowed and predicting no change gives 0.70. A change of insulator was 0.69 eV off for electrons, against 0.64, and 0.87 for holes, against 0.92. Without silica, both were about twice as far off as predicting no change. Against internal photoemission, the conduction edges of insulators other than silica lay 0.5 eV too low on silicon, on average, and 0.5 eV too high on germanium. Barriers for holes were 0.7 eV too high on average, and Al₂O₃'s and HfO₂'s on silicon 0.9 to 2.3 eV too high. Nine of the alloy channels weren't compared, SiGe among them. The channel's gap, which the barrier for electrons subtracts, is unchecked, as are the density, the permittivity and the bonds.", "properties": {}}, "caveats": ["The potential feels no long-range field, and it sets where the ions near the interface end up, and so the interface's dipole. Melting eight pairs again in r²SCAN moved their mean barriers by up to 0.7 eV, and the standard errors leave that out.", "A stack has a gap if r²SCAN gives it over 0.3 eV at its one k-point. The others are averaged in, and the mean is unsound if they are the majority.", "By our own rule, a cell is partly crystallised if its cations' strongest Bragg peak is over half a perfect crystal's. Glassy ones have 0.15 to 0.4 of it, and some lie between.", "The hybrid's gaps of these glasses can miss those of real films by about 2 eV either way. Silica's is 9.9 eV against a measured 8.9 (Afanas'ev and Stesmans, 2000)."], "against_photoemission": "This very pair wasn't compared. In the check's Al₂O₃ on Si, the insulator's conduction edge over the channel's valence edge is 1.37 eV below the median of 4 series of measurements (whose values span 0.6 eV), and the barrier for holes is 1.87 eV above the median of 6 series of measurements (whose values span 1.0 eV). This design may miss by another amount.", "this_stack": {"electron_barrier_ev": null, "hole_barrier_ev": null, "r2scan_gap_at_one_k_point_ev": 0.404}, "mean_of_all_stacks": {"electron_barrier_ev": null, "hole_barrier_ev": null, "percent_with_a_gap": 90.0}, "partly_crystallised": false, "strongest_bragg_peak_of_the_cations": 0.22, "mean_atom_of_the_channel_faces": {"bonds_to_insulator_anions": 2.062, "bonds_to_insulator_cations": 0.0, "bonds_along_the_face": 0.0, "share_with_under_four_bonds": 0.0}, "largest_force_left_ev_angstrom": 0.154, "quench_ps": 13.8, "structure_from_learned_potential": {"lattice_angstrom": [[10.99, 0.0, 0.0], [0.0, 10.99, 0.0], [0.0, 0.0, 31.374]], "sites_fractional": [["Si", 0.9716, 0.9769, 0.4417], ["Si", 0.2775, 0.2672, 0.4385], ["Si", 0.0226, 0.5167, 0.4356], ["Si", 0.2267, 0.7248, 0.439], ["Si", 0.5306, 0.0273, 0.4443], ["Si", 0.7326, 0.238, 0.4427], ["Si", 0.4777, 0.4776, 0.4416], ["Si", 0.7752, 0.7591, 0.4355], ["Ge", 0.1261, 0.3663, 0.3955], ["Si", 0.3864, 0.1246, 0.397], ["Ge", 0.1219, 0.875, 0.3977], ["Si", 0.3772, 0.6248, 0.3971], ["Ge", 0.621, 0.3718, 0.397], ["Si", 0.8738, 0.1276, 0.3983], ["Ge", 0.6232, 0.8737, 0.3983], ["Si", 0.8812, 0.6229, 0.3919], ["Si", 0.997, 0.2459, 0.3518], ["Ge", 0.2525, 0.001, 0.3531], ["Si", 0.0026, 0.7516, 0.3497], ["Ge", 0.2522, 0.5003, 0.351], ["Si", 0.4999, 0.2495, 0.3505], ["Ge", 0.7501, 0.0011, 0.352], ["Si", 0.4988, 0.7501, 0.3525], ["Ge", 0.7485, 0.4976, 0.3512], ["Si", 0.1236, 0.1264, 0.3065], ["Si", 0.3764, 0.3736, 0.3065], ["Si", 0.1236, 0.6264, 0.3065], ["Si", 0.3764, 0.8736, 0.3065], ["Si", 0.6236, 0.1264, 0.3065], ["Si", 0.8764, 0.3736, 0.3065], ["Si", 0.6236, 0.6264, 0.3065], ["Si", 0.8764, 0.8736, 0.3065], ["Si", 0.9986, 0.0014, 0.2637], ["Si", 0.2514, 0.2486, 0.2637], ["Si", 0.9986, 0.5014, 0.2637], ["Si", 0.2514, 0.7486, 0.2637], ["Si", 0.4986, 0.0014, 0.2637], ["Si", 0.7514, 0.2486, 0.2637], ["Si", 0.4986, 0.5014, 0.2637], ["Si", 0.7514, 0.7486, 0.2637], ["Ge", 0.1236, 0.3736, 0.2199], ["Si", 0.3764, 0.1264, 0.2199], ["Ge", 0.1236, 0.8736, 0.2199], ["Si", 0.3764, 0.6264, 0.2199], ["Ge", 0.6236, 0.3736, 0.2199], ["Si", 0.8764, 0.1264, 0.2199], ["Ge", 0.6236, 0.8736, 0.2199], ["Si", 0.8764, 0.6264, 0.2199], ["Si", 0.9986, 0.2486, 0.1751], ["Ge", 0.2514, 0.0014, 0.1751], ["Si", 0.9986, 0.7486, 0.1751], ["Ge", 0.2514, 0.5014, 0.1751], ["Si", 0.4986, 0.2486, 0.1751], ["Ge", 0.7514, 0.0014, 0.1751], ["Si", 0.4986, 0.7486, 0.1751], ["Ge", 0.7514, 0.5014, 0.1751], ["Si", 0.1236, 0.1264, 0.1314], ["Si", 0.3764, 0.3736, 0.1314], ["Si", 0.1236, 0.6264, 0.1314], ["Si", 0.3764, 0.8736, 0.1314], ["Si", 0.6236, 0.1264, 0.1314], ["Si", 0.8764, 0.3736, 0.1314], ["Si", 0.6236, 0.6264, 0.1314], ["Si", 0.8764, 0.8736, 0.1314], ["Si", 0.0023, 0.0013, 0.091], ["Si", 0.2543, 0.2495, 0.0854], ["Si", 0.0033, 0.5013, 0.0867], ["Si", 0.2513, 0.7467, 0.09], ["Si", 0.4968, 0.0095, 0.088], ["Si", 0.75, 0.2478, 0.0895], ["Si", 0.4977, 0.5021, 0.0881], ["Si", 0.749, 0.7499, 0.0889], ["Ge", 0.1322, 0.3792, 0.0394], ["Si", 0.39, 0.1393, 0.0399], ["Ge", 0.1263, 0.8746, 0.0491], ["Si", 0.3777, 0.6342, 0.0448], ["Ge", 0.6093, 0.3586, 0.0465], ["Si", 0.8854, 0.129, 0.049], ["Ge", 0.6269, 0.8835, 0.047], ["Si", 0.8748, 0.629, 0.0453], ["Si", 0.9788, 0.2682, 0.0032], ["Ge", 0.2707, 0.9804, 0.0037], ["Si", 0.9808, 0.7763, 0.0062], ["Ge", 0.2781, 0.5031, 0.9916], ["Si", 0.4864, 0.2893, 0.9826], ["Ge", 0.7789, 0.991, 0.0037], ["Si", 0.4869, 0.7782, 0.0049], ["Ge", 0.7579, 0.4757, 0.0067], ["Al", 0.6269, 0.6272, 0.9296], ["O", 0.2336, 0.9297, 0.7345], ["O", 0.0248, 0.2065, 0.9588], ["O", 0.6397, 0.6718, 0.7192], ["O", 0.6659, 0.1597, 0.7155], ["Al", 0.9716, 0.9342, 0.538], ["O", 0.5253, 0.434, 0.8113], ["O", 0.6555, 0.9528, 0.7752], ["Al", 0.9984, 0.7333, 0.7356], ["O", 0.2516, 0.5476, 0.9363], ["Al", 0.7424, 0.8113, 0.8554], ["O", 0.7061, 0.4802, 0.7542], ["Al", 0.9713, 0.4497, 0.8675], ["O", 0.2351, 0.1069, 0.8816], ["O", 0.866, 0.2989, 0.7406], ["O", 0.2528, 0.6529, 0.7306], ["O", 0.2666, 0.7404, 0.8932], ["O", 0.3842, 0.8709, 0.9868], ["O", 0.6374, 0.6434, 0.5554], ["O", 0.9875, 0.4688, 0.4841], ["Al", 0.0394, 0.525, 0.5361], ["Ta", 0.1486, 0.1972, 0.8292], ["Al", 0.5055, 0.7332, 0.5766], ["Al", 0.341, 0.5979, 0.8915], ["O", 0.3103, 0.8009, 0.8075], ["O", 0.543, 0.7326, 0.631], ["O", 0.8801, 0.3669, 0.9051], ["O", 0.267, 0.7684, 0.4853], ["O", 0.1242, 0.159, 0.5709], ["O", 0.9165, 0.0658, 0.5689], ["O", 0.7091, 0.5024, 0.9511], ["O", 0.7414, 0.0716, 0.9582], ["O", 0.0973, 0.7631, 0.7819], ["O", 0.8864, 0.0676, 0.7953], ["O", 0.077, 0.1503, 0.7205], ["Ta", 0.9573, 0.2204, 0.5881], ["O", 0.1922, 0.9936, 0.9551], ["O", 0.3621, 0.4601, 0.7554], ["Al", 0.6115, 0.3027, 0.8402], ["O", 0.1302, 0.401, 0.7122], ["Ta", 0.1634, 0.2346, 0.6813], ["O", 0.6196, 0.9336, 0.6849], ["O", 0.2836, 0.2809, 0.8134], ["O", 0.4474, 0.5741, 0.6923], ["O", 0.5567, 0.357, 0.7188], ["O", 0.6613, 0.0995, 0.5632], ["Al", 0.6806, 0.0752, 0.9077], ["O", 0.3825, 0.2124, 0.9514], ["O", 0.2623, 0.1032, 0.6665], ["O", 0.8012, 0.1903, 0.6347], ["O", 0.8871, 0.8748, 0.9858], ["Al", 0.8936, 0.0015, 0.8475], ["O", 0.2933, 0.3613, 0.5693], ["O", 0.4665, 0.2703, 0.8657], ["O", 0.9294, 0.5799, 0.7392], ["O", 0.3635, 0.8165, 0.5597], ["O", 0.8706, 0.3641, 0.992], ["Ta", 0.108, 0.7162, 0.9105], ["O", 0.9124, 0.4458, 0.8163], ["O", 0.4696, 0.9744, 0.4866], ["O", 0.7626, 0.9636, 0.8793], ["O", 0.8265, 0.847, 0.5457], ["Al", 0.8658, 0.3975, 0.5207], ["O", 0.8112, 0.3145, 0.5689], ["O", 0.4247, 0.5822, 0.5707], ["O", 0.3772, 0.0907, 0.5572], ["O", 0.0765, 0.7714, 0.6905], ["O", 0.0029, 0.0117, 0.4901], ["Ta", 0.2632, 0.2095, 0.5452], ["Al", 0.7017, 0.3085, 0.7437], ["Al", 0.5721, 0.0917, 0.7634], ["O", 0.3599, 0.8537, 0.673], ["O", 0.6345, 0.131, 0.4574], ["Al", 0.3615, 0.421, 0.8098], ["O", 0.5514, 0.2193, 0.6395], ["O", 0.0617, 0.7106, 0.9683], ["O", 0.7221, 0.6807, 0.8887], ["Al", 0.48, 0.2416, 0.6894], ["Ta", 0.5368, 0.7872, 0.6854], ["O", 0.5785, 0.3684, 0.5631], ["Ta", 0.656, 0.2427, 0.5922], ["Ta", 0.4016, 0.1483, 0.8978], ["O", 0.1744, 0.5979, 0.5528], ["O", 0.0441, 0.2595, 0.6396], ["O", 0.1292, 0.5158, 0.7867], ["O", 0.1237, 0.619, 0.4492], ["Ta", 0.4809, 0.8592, 0.7984], ["O", 0.5287, 0.5144, 0.4875], ["O", 0.143, 0.0319, 0.8109], ["O", 0.4172, 0.4198, 0.9847], ["O", 0.7729, 0.9507, 0.6265], ["Al", 0.9406, 0.1557, 0.7514], ["Al", 0.7216, 0.9472, 0.5734], ["O", 0.5765, 0.8821, 0.5639], ["O", 0.5012, 0.5938, 0.8934], ["Al", 0.1894, 0.8975, 0.7866], ["Al", 0.8149, 0.9282, 0.7698], ["Al", 0.2257, 0.6501, 0.791], ["O", 0.6736, 0.4401, 0.8669], ["O", 0.3056, 0.5518, 0.8375], ["Al", 0.4449, 0.9501, 0.5403], ["O", 0.4567, 0.0246, 0.8043], ["O", 0.7459, 0.6526, 0.809], ["Al", 0.9789, 0.2423, 0.9082], ["Al", 0.5465, 0.5134, 0.5418], ["O", 0.0144, 0.3659, 0.5525], ["O", 0.8796, 0.5638, 0.5434], ["O", 0.5679, 0.7151, 0.9687], ["O", 0.6017, 0.2889, 0.9505], ["Ta", 0.6107, 0.5918, 0.8386], ["O", 0.5074, 0.6437, 0.7897], ["O", 0.2496, 0.5314, 0.6398], ["O", 0.5824, 0.7953, 0.843], ["O", 0.5233, 0.0367, 0.9039], ["O", 0.4462, 0.1088, 0.7223], ["Al", 0.3411, 0.0022, 0.7006], ["O", 0.0901, 0.8408, 0.5509], ["O", 0.3328, 0.3235, 0.6841], ["O", 0.7039, 0.2167, 0.8809], ["O", 0.6365, 0.2275, 0.7905], ["O", 0.9931, 0.0971, 0.881], ["O", 0.054, 0.8697, 0.8925], ["O", 0.8648, 0.8592, 0.8222], ["Al", 0.2864, 0.5168, 0.5846], ["Al", 0.7149, 0.3596, 0.9162], ["O", 0.4632, 0.835, 0.7409], ["Ta", 0.5335, 0.5238, 0.7426], ["O", 0.0293, 0.592, 0.8817], ["Al", 0.7749, 0.6396, 0.7522], ["Al", 0.2201, 0.7642, 0.5381], ["Al", 0.227, 0.7938, 0.701], ["O", 0.7875, 0.3132, 0.4828], ["O", 0.8651, 0.0271, 0.7175], ["Ta", 0.9969, 0.4335, 0.7653], ["Ta", 0.753, 0.0536, 0.6729], ["Al", 0.7774, 0.6911, 0.5324], ["O", 0.8486, 0.7889, 0.7426], ["O", 0.744, 0.6888, 0.4787], ["O", 0.3704, 0.3768, 0.4519], ["O", 0.2353, 0.2161, 0.4862], ["O", 0.043, 0.2585, 0.7878], ["O", 0.8716, 0.8675, 0.447], ["Al", 0.1195, 0.0113, 0.908], ["O", 0.0802, 0.3188, 0.8715], ["Ta", 0.2812, 0.4986, 0.6969]]}, "structure_after_r2scan": {"lattice_angstrom": [[10.99, 0.0, 0.0], [0.0, 10.99, 0.0], [0.0, 0.0, 31.374]], "sites_fractional": [["Si", 0.9681, 0.9738, 0.4403], ["Si", 0.2769, 0.2669, 0.4338], ["Si", 0.019, 0.5163, 0.4328], ["Si", 0.2237, 0.7225, 0.4366], ["Si", 0.527, 0.0235, 0.441], ["Si", 0.7292, 0.2325, 0.4406], ["Si", 0.4763, 0.4755, 0.4399], ["Si", 0.7735, 0.7557, 0.4338], ["Ge", 0.122, 0.3648, 0.394], ["Si", 0.3858, 0.1231, 0.3948], ["Ge", 0.1206, 0.875, 0.3971], ["Si", 0.3775, 0.6251, 0.397], ["Ge", 0.6208, 0.3714, 0.3965], ["Si", 0.8731, 0.1256, 0.398], ["Ge", 0.6214, 0.8703, 0.3975], ["Si", 0.879, 0.6222, 0.3903], ["Si", 0.9945, 0.2435, 0.3506], ["Ge", 0.2512, 0.0003, 0.3517], ["Si", 0.0018, 0.7514, 0.349], ["Ge", 0.252, 0.5002, 0.3506], ["Si", 0.5005, 0.2497, 0.3495], ["Ge", 0.7493, 0.9996, 0.3514], ["Si", 0.4976, 0.7486, 0.3514], ["Ge", 0.7474, 0.4966, 0.35], ["Si", 0.1236, 0.1264, 0.3065], ["Si", 0.3764, 0.3736, 0.3065], ["Si", 0.1236, 0.6264, 0.3065], ["Si", 0.3764, 0.8736, 0.3065], ["Si", 0.6236, 0.1264, 0.3065], ["Si", 0.8764, 0.3736, 0.3065], ["Si", 0.6236, 0.6264, 0.3065], ["Si", 0.8764, 0.8736, 0.3065], ["Si", 0.9986, 0.0014, 0.2637], ["Si", 0.2514, 0.2486, 0.2637], ["Si", 0.9986, 0.5014, 0.2637], ["Si", 0.2514, 0.7486, 0.2637], ["Si", 0.4986, 0.0014, 0.2637], ["Si", 0.7514, 0.2486, 0.2637], ["Si", 0.4986, 0.5014, 0.2637], ["Si", 0.7514, 0.7486, 0.2637], ["Ge", 0.1236, 0.3736, 0.2199], ["Si", 0.3764, 0.1264, 0.2199], ["Ge", 0.1236, 0.8736, 0.2199], ["Si", 0.3764, 0.6264, 0.2199], ["Ge", 0.6236, 0.3736, 0.2199], ["Si", 0.8764, 0.1264, 0.2199], ["Ge", 0.6236, 0.8736, 0.2199], ["Si", 0.8764, 0.6264, 0.2199], ["Si", 0.9986, 0.2486, 0.1751], ["Ge", 0.2514, 0.0014, 0.1751], ["Si", 0.9986, 0.7486, 0.1751], ["Ge", 0.2514, 0.5014, 0.1751], ["Si", 0.4986, 0.2486, 0.1751], ["Ge", 0.7514, 0.0014, 0.1751], ["Si", 0.4986, 0.7486, 0.1751], ["Ge", 0.7514, 0.5014, 0.1751], ["Si", 0.1236, 0.1264, 0.1314], ["Si", 0.3764, 0.3736, 0.1314], ["Si", 0.1236, 0.6264, 0.1314], ["Si", 0.3764, 0.8736, 0.1314], ["Si", 0.6236, 0.1264, 0.1314], ["Si", 0.8764, 0.3736, 0.1314], ["Si", 0.6236, 0.6264, 0.1314], ["Si", 0.8764, 0.8736, 0.1314], ["Si", 0.0007, 0.0028, 0.0906], ["Si", 0.2534, 0.2486, 0.0853], ["Si", 0.0023, 0.4997, 0.086], ["Si", 0.249, 0.7493, 0.0895], ["Si", 0.4994, 0.0072, 0.0872], ["Si", 0.7472, 0.2497, 0.0892], ["Si", 0.4982, 0.5011, 0.0883], ["Si", 0.7468, 0.7498, 0.0886], ["Ge", 0.1284, 0.3736, 0.038], ["Si", 0.3876, 0.1365, 0.0393], ["Ge", 0.1213, 0.8754, 0.0474], ["Si", 0.3748, 0.6318, 0.0456], ["Ge", 0.6075, 0.3597, 0.0448], ["Si", 0.8789, 0.1269, 0.0484], ["Ge", 0.6244, 0.8785, 0.0442], ["Si", 0.8688, 0.6251, 0.045], ["Si", 0.9743, 0.2607, 0.0018], ["Ge", 0.2712, 0.9775, 0.0029], ["Si", 0.9753, 0.7714, 0.0075], ["Ge", 0.2741, 0.5009, 0.9933], ["Si", 0.4725, 0.2863, 0.9856], ["Ge", 0.7782, 0.9875, 0.0021], ["Si", 0.4803, 0.7705, 0.0038], ["Ge", 0.7567, 0.4699, 0.0045], ["Al", 0.6048, 0.6073, 0.9289], ["O", 0.2046, 0.9109, 0.7314], ["O", 0.0151, 0.1898, 0.9573], ["O", 0.616, 0.6498, 0.7168], ["O", 0.6312, 0.1432, 0.716], ["Al", 0.9607, 0.9251, 0.536], ["O", 0.4855, 0.4071, 0.8161], ["O", 0.6247, 0.9357, 0.7737], ["Al", 0.9663, 0.7158, 0.7331], ["O", 0.2351, 0.5457, 0.9363], ["Al", 0.7113, 0.7888, 0.8522], ["O", 0.6714, 0.4658, 0.7605], ["Al", 0.9466, 0.4317, 0.8705], ["O", 0.2012, 0.0919, 0.8774], ["O", 0.8311, 0.2867, 0.7417], ["O", 0.2242, 0.6338, 0.7283], ["O", 0.2474, 0.7259, 0.8888], ["O", 0.375, 0.8607, 0.9857], ["O", 0.6276, 0.6378, 0.5539], ["O", 0.9767, 0.4699, 0.4808], ["Al", 0.029, 0.5219, 0.5323], ["Ta", 0.1239, 0.1798, 0.8281], ["Al", 0.4944, 0.7264, 0.5736], ["Al", 0.3202, 0.585, 0.8887], ["O", 0.2782, 0.7843, 0.8043], ["O", 0.5224, 0.7219, 0.6286], ["O", 0.8521, 0.3402, 0.9039], ["O", 0.2602, 0.7673, 0.4834], ["O", 0.1185, 0.1511, 0.5625], ["O", 0.9068, 0.054, 0.5689], ["O", 0.6928, 0.4851, 0.9489], ["O", 0.7439, 0.0629, 0.9543], ["O", 0.0671, 0.7474, 0.7782], ["O", 0.8491, 0.0591, 0.7961], ["O", 0.043, 0.1401, 0.7188], ["Ta", 0.9599, 0.2107, 0.5809], ["O", 0.2206, 0.0097, 0.9478], ["O", 0.3374, 0.4437, 0.7524], ["Al", 0.5661, 0.2717, 0.8428], ["O", 0.1035, 0.3887, 0.7079], ["Ta", 0.1355, 0.2191, 0.6803], ["O", 0.5891, 0.916, 0.6836], ["O", 0.2525, 0.2672, 0.8092], ["O", 0.4217, 0.5635, 0.69], ["O", 0.5343, 0.3449, 0.7159], ["O", 0.6517, 0.0926, 0.5631], ["Al", 0.6487, 0.0558, 0.9105], ["O", 0.3548, 0.2233, 0.9544], ["O", 0.2294, 0.0855, 0.6642], ["O", 0.7614, 0.1803, 0.6407], ["O", 0.8886, 0.8717, 0.984], ["Al", 0.8504, 0.993, 0.8484], ["O", 0.2878, 0.3548, 0.5648], ["O", 0.4268, 0.2223, 0.8684], ["O", 0.8948, 0.5632, 0.7387], ["O", 0.354, 0.8107, 0.5572], ["O", 0.8716, 0.3613, 0.9884], ["Ta", 0.0983, 0.6914, 0.9145], ["O", 0.8863, 0.44, 0.8189], ["O", 0.4661, 0.9675, 0.4833], ["O", 0.7208, 0.9429, 0.8782], ["O", 0.816, 0.84, 0.5449], ["Al", 0.855, 0.3914, 0.5197], ["O", 0.8075, 0.2975, 0.5687], ["O", 0.4141, 0.575, 0.568], ["O", 0.3727, 0.0835, 0.5534], ["O", 0.0468, 0.7496, 0.6879], ["O", 0.9953, 0.0083, 0.4895], ["Ta", 0.2628, 0.2036, 0.5398], ["Al", 0.6678, 0.2913, 0.7461], ["Al", 0.5385, 0.0732, 0.7624], ["O", 0.332, 0.8346, 0.6714], ["O", 0.6308, 0.1257, 0.4551], ["Al", 0.3276, 0.408, 0.8072], ["O", 0.5211, 0.2042, 0.6366], ["O", 0.0586, 0.6944, 0.9726], ["O", 0.6935, 0.6561, 0.8855], ["Al", 0.457, 0.2247, 0.6876], ["Ta", 0.5088, 0.7672, 0.6837], ["O", 0.5781, 0.3661, 0.5654], ["Ta", 0.6437, 0.2315, 0.5944], ["Ta", 0.3603, 0.1203, 0.9092], ["O", 0.165, 0.591, 0.5499], ["O", 0.0231, 0.2418, 0.6358], ["O", 0.1003, 0.4997, 0.7839], ["O", 0.1215, 0.6161, 0.4471], ["Ta", 0.4503, 0.8409, 0.7973], ["O", 0.5269, 0.5037, 0.4869], ["O", 0.1115, 0.0206, 0.8047], ["O", 0.4153, 0.4253, 0.982], ["O", 0.7532, 0.9403, 0.6268], ["Al", 0.9102, 0.1447, 0.7527], ["Al", 0.7109, 0.9398, 0.5726], ["O", 0.5672, 0.8742, 0.5614], ["O", 0.4797, 0.5734, 0.8905], ["Al", 0.1586, 0.8825, 0.7839], ["Al", 0.7858, 0.9155, 0.77], ["Al", 0.1935, 0.6356, 0.7896], ["O", 0.6476, 0.4123, 0.8651], ["O", 0.2738, 0.5391, 0.8348], ["Al", 0.4377, 0.942, 0.5365], ["O", 0.4211, 0.0051, 0.7997], ["O", 0.7162, 0.6491, 0.8087], ["Al", 0.9519, 0.2177, 0.9082], ["Al", 0.5398, 0.5052, 0.5413], ["O", 0.0079, 0.3609, 0.5475], ["O", 0.8685, 0.5551, 0.5421], ["O", 0.5522, 0.7063, 0.9652], ["O", 0.5829, 0.2696, 0.9512], ["Ta", 0.5879, 0.5613, 0.8379], ["O", 0.4815, 0.6158, 0.7896], ["O", 0.2325, 0.5162, 0.6365], ["O", 0.5489, 0.7797, 0.8417], ["O", 0.4919, 0.0194, 0.916], ["O", 0.4146, 0.0913, 0.7193], ["Al", 0.3102, 0.9852, 0.6975], ["O", 0.0784, 0.8301, 0.5485], ["O", 0.3073, 0.3065, 0.6825], ["O", 0.6698, 0.1919, 0.8801], ["O", 0.5964, 0.2087, 0.7905], ["O", 0.9625, 0.0728, 0.8816], ["O", 0.0457, 0.8508, 0.9021], ["O", 0.8367, 0.8498, 0.822], ["Al", 0.276, 0.5082, 0.5813], ["Al", 0.6902, 0.337, 0.9159], ["O", 0.4383, 0.8049, 0.7401], ["Ta", 0.5051, 0.5095, 0.7404], ["O", 0.008, 0.5712, 0.886], ["Al", 0.7449, 0.627, 0.7531], ["Al", 0.2111, 0.7582, 0.5356], ["Al", 0.197, 0.7745, 0.699], ["O", 0.7811, 0.3047, 0.4822], ["O", 0.8371, 0.0141, 0.719], ["Ta", 0.9617, 0.4184, 0.7678], ["Ta", 0.7237, 0.0374, 0.6741], ["Al", 0.7676, 0.6843, 0.5309], ["O", 0.8194, 0.7758, 0.742], ["O", 0.7397, 0.6857, 0.4771], ["O", 0.3656, 0.3774, 0.449], ["O", 0.2358, 0.2106, 0.4814], ["O", 0.0106, 0.2471, 0.7872], ["O", 0.8687, 0.8641, 0.4462], ["Al", 0.0996, 0.9985, 0.9104], ["O", 0.051, 0.298, 0.8703], ["Ta", 0.2529, 0.4815, 0.6943]]}, "definitions": "The barrier for holes is the channel's valence edge less the insulator's, and that for electrons is the insulator's conduction edge less the channel's. By our own rule, the glass's valence edge passes over one filled level for every 20 anions, which in oxides usually puts it 0.2 to 0.7 eV under the highest, and with nitrogen can put it further. Its conduction edge passes over up to as many empty levels that are spread over fewer than ten atoms.", "notes_on_the_results": {"why_null": "On silicon, melts by this potential put the conduction edges of Al₂O₃, AlN and ZrO₂ 0.9 to 1.7 eV below those from internal photoemission. Si₃Ge wasn't compared, but its faces are mostly silicon, so its barriers are left null too where the cations are mostly Al or mostly Zr."}, "run_times": ["r²SCAN and HSE06 on the channel's crystal in our DFT code (8 atoms): 120 s on 16 vCPUs (Intel Xeon).", "melt, quench and vibrations of the glass with PET-MAD, 6 runs (112 atoms): 2,034 to 2,178 s each on 4 vCPUs (AMD EPYC).", "r²SCAN relaxation of the glass in our DFT code, 6 runs (112 atoms): 104 to 454 s each on 16 vCPUs (AMD EPYC, Intel Xeon).", "levels of the glass in our DFT code, once with HSE06 and twice with dielectric-dependent PBE0, 6 runs (112 atoms): 170 to 621 s each on 16 vCPUs (AMD EPYC, Intel Xeon).", "melt and quench of the insulator on the channel with PET-MAD, 10 runs (233 atoms): 605 to 1,490 s each on 16 vCPUs (AMD EPYC, Intel Xeon).", "r²SCAN relaxation of the stack in our DFT code, 10 runs (233 atoms): 104 to 267 s each on 16 vCPUs (AMD EPYC, Intel Xeon)."]}